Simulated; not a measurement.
{"material": "amorphous As₃₅Sb₁₇Te₄₈", "family": "chalcogenide glasses", "design": {"Ge": 0, "As": 35, "Sb": 17, "Si": 0, "Ga": 0, "chalcogens": {"Te": 100}}, "nominal_atomic_percent": {"As": 35, "Sb": 17, "Te": 48.0}, "method": "A learned potential (a NEP fitted to r²SCAN-D3) cooled 16 melts of about 400 atoms from 1400 K at 0.5 K/ps in LAMMPS. The melts were cooled under 0.1 GPa, which was then released. The densities and neighbours are the potential's, at 300 K, over the 16 that stayed amorphous. The mean coordination counts an atom's neighbours, which lie within 1.18 times the sum of the covalent radii. The neighbours are counted in the same way. The rest are means over small cells, which the potential quenched faster. r²SCAN-D3 in the DFT code relaxed the atoms without spin, in a cell whose volume the potential had set, and HSE06 was run on the result. A gap lies between a cell's highest filled and lowest empty levels at Γ. The gap without tail states leaves about four orbitals per hundred atoms out of each band. The formation energy is from the elements' crystals, with no correction. The quench is many orders of magnitude faster than any real melt's, and the glass has no hydrogen or pores, so a deposited film may be denser or lighter. This composition may crystallise or unmix when it is really melted. In tests r²SCAN-D3 lowered the potential's resting cells by 20 to 75 meV/atom, so the potential's structures are approximate. No glass with Sb and without Ge was compared with measurements. In such selenides this potential has given Sb four Se at 2.72 Å, where measured Ge–Ga–Sb–Se glasses have three at 2.58 Å, so this network may be its artefact.", "check_against_measurements": {"summary": "This method's density was compared with 44 bulk chalcogenide glasses. It was 5% low on average and 12% low at worst, and a change between any two was off by 4.4% (root mean square). Between like glasses of one series it did no better than keeping the volume of an atom constant. The error follows the composition, for a reason that is unchecked. Ge–As–Se glasses with at most 25% Ge and at least 60% Se were 6 to 10% too light and GeS₂ 12%, while selenides with 33 to 40% Ge were within 2%, glasses with Ga within about 3%, and tellurides 0 to 5% too light. The number density is the same quantity over the known mean mass, so it has the same errors. No deposited film was compared, and nor was any gap, formation energy or coordination number.", "properties": {"density": {"bar": "met", "least_change_taken_as_resolved": "13%"}, "number density": {"bar": "met", "least_change_taken_as_resolved": "13%"}}}, "density_g_per_cm3": {"mean": 5.591, "standard_error": 0.009}, "atoms_per_nm3": {"mean": 31.129, "standard_error": 0.05}, "mean_coordination": {"mean": 2.809, "standard_error": 0.007}, "formation_energy_ev_per_atom": {"mean": 0.071, "standard_error": 0.003}, "r2scan_gap_ev": {"mean": 0.405, "standard_error": 0.077}, "r2scan_gap_without_tail_states_ev": {"mean": 1.0, "standard_error": 0.018}, "hse06_gap_ev": {"mean": 0.606, "standard_error": 0.105}, "hse06_gap_without_tail_states_ev": {"mean": 1.287, "standard_error": 0.023}, "each_glass_density_g_per_cm3": [5.612, 5.59, 5.654, 5.561, 5.552, 5.613, 5.554, 5.617, 5.6, 5.588, 5.574, 5.591, 5.605, 5.523, 5.658, 5.569], "neighbours": {"As": {"As": {"number": 1.735, "distance_angstrom": 2.513}, "Sb": {"number": 0.232, "distance_angstrom": 2.763}, "Te": {"number": 1.11, "distance_angstrom": 2.691}}, "Sb": {"As": {"number": 0.478, "distance_angstrom": 2.763}, "Sb": {"number": 0.042, "distance_angstrom": 3.009}, "Te": {"number": 3.122, "distance_angstrom": 2.965}}, "Te": {"As": {"number": 0.809, "distance_angstrom": 2.691}, "Sb": {"number": 1.106, "distance_angstrom": 2.965}, "Te": {"number": 0.404, "distance_angstrom": 2.952}}}, "small_cells": {"asked": 6, "relaxed": 6, "with_hse06": 6, "whose_relaxation_ended_early": 0, "with_crystalline_order": 0}, "run_times": ["a learned potential's quench at 0.5 K/ps in LAMMPS, 4 melts to a run, 4 runs (400 atoms): 6,191 to 6,491 s each on 4 vCPUs (AMD EPYC).", "a learned potential's quench of 6 small cells in LAMMPS (81 atoms): 261 s on 4 vCPUs (AMD EPYC).", "r²SCAN-D3 relaxation, 6 runs (80 to 81 atoms): 163 to 641 s each on 16 vCPUs (AMD EPYC).", "r²SCAN-D3 single point, 6 runs (80 to 81 atoms): 9 to 19 s each on 16 vCPUs (AMD EPYC, Intel Xeon).", "HSE06 single point, 6 runs (80 to 81 atoms): 25 to 57 s each on 16 vCPUs (AMD EPYC)."]}